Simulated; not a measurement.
{"formula": "TaV2", "space_group": "Fd-3m", "property": "relaxed structure and ground state", "method": {"name": "MS2", "program": "VASP 6.6.1", "in_general": "The crystal is relaxed with density functional theory in VASP, a plane-wave PAW code, using MS2, a meta-GGA functional, with spin. DFT starts from a learned potential's guess (PET-MAD or PET-OMat) where that lies near the starting structure, and from the starting structure too where the guess goes far. A few collinear magnetic orders are tried wherever a moment survives, and the relaxation keeps the starting symmetry unless such an order lowers it. All this is at 0 K, for perfectly ordered crystals, without zero-point energy, spin–orbit coupling, a Hubbard U or long-range dispersion forces. VASP gives the energies, forces and stresses, and our own optimiser moves the atoms and the cell, with the stress corrected for the finite cutoff. In our tests, runs on one structure settled in states up to 0.17 eV per atom apart, and volumes were up to 8% too small."}, "values": {"volume_Å3_per_atom": 14.72, "density_g_per_cm3": 10.63, "formation_energy_eV_per_atom": -0.094, "band_gap_eV": 0.0, "magnetic_order": "none"}, "structure": {"origin_choice": 2, "cell": {"a": 7.07}, "sites": [["Ta", "8a", 0.125, 0.125, 0.125], ["V", "16d", 0.5, 0.5, 0.5]], "relaxed_in": "MS2", "starting_structure": "a measured one from the Crystallography Open Database", "before_relaxation": {"space_group": "Fd-3m", "origin_choice": 2, "cell": {"a": 7.16}, "sites": [["Ta", "8a", 0.125, 0.125, 0.125], ["V", "16d", 0.5, 0.5, 0.5]]}}, "measured": ["Measured at an unlisted temperature: a = 7.160 Å (Vestnik Moskovskogo Universiteta, Khimiya 11, 696, 1970; COD 1527465). The relaxed volume is 3.7% smaller."], "notes_on_the_results": {"notes": ["Relaxed TaV₂: space group Fd-3m, 6 atoms in the primitive cell, 14.72 Å³ per atom, 10.63 g/cm³", "Neighbours: Ta has 12 V at 2.93 Å and 4 Ta at 3.06 Å. V has 6 V at 2.50 Å and 6 Ta at 2.93 Å [icosahedron].", "Formation energy: −0.094 eV per atom, from bcc Ta (space group Im-3m) and bcc V (space group Im-3m).", "Magnetism: no moments. No lower state came from starting with parallel or opposed spins. The first, coarse run had moments, which died in the relaxation.", "Band gap (MS2): none, so it is a metal. The density of states at the Fermi level, averaged over about 0.1 eV, is 1.70 per eV per atom."]}, "run_times": {"this_calculation": ["VASP, MS2 single point, 11 runs: from 89 s (6 atoms, 7×7×7 k-mesh, light settings) to 19 min (12 atoms, 216 k-points, spin-polarised, light settings) on 4 vCPUs, summing to 67 min.", "VASP, MS2 single point (12 atoms, 256 k-points, spin-polarised, light settings): 12 min on 16 vCPUs (AMD EPYC).", "The learned potential PET-OMat, finite-difference Hessian to precondition DFT's relaxation, 2 runs (6 atoms): 8 to 9 s each on 4 vCPUs (AMD EPYC).", "VASP, MS2 relaxation, 2 runs (6 atoms, 6×6×6 k-mesh, spin-polarised, 3 steps): 7.5 to 8.3 min each on 16 vCPUs (AMD EPYC).", "VASP, MS2 single point with band energies (6 atoms, 8×8×8 k-mesh, bands at 68 k-points): 9.9 min on 4 vCPUs (AMD EPYC).", "Together these used 13 vCPU-hours."]}}